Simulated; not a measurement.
{"formula": "ZnRhF6", "space_group": "R-3", "property": "surface energy and band edges", "of": {"face": "(0 0 0 1)", "termination": "half a plane of Zn, with 3 F at 1.16 Å beneath it as cut"}, "method": {"name": "r²SCAN on a slab", "program": "dft", "known_error": "Magnets with a gap are untested, and on ten faces of other crystals ionisation energies were on average 0.8 eV too low in r²SCAN and 0.4 eV off in HSE06, and up to 1.7 and 1.1 too low."}, "notes": ["The slab was started in the crystal's magnetic order, and no other was tried at the face.", "The band edges are the crystal's own, and leave out the face's states in the gap.", "The moments are sizes, for each element's outermost atoms, however deep those lie. Each is within a sphere whose radius is about 0.4 of its atom's shortest bond, so a change in that bond at the face changes the value by that alone.", "The cut leaves half of one plane on each side, and a face that ends in a whole plane can have very different values.", "The cut breaks 14.0 Zn–F (2.02 Å) bonds per nm², for the two new faces together.", "The slab's atoms weren't shaken in DFT, so any distortion that orders the orbitals at the face may have been missed. In our tests with a U on six faces whose ions have a choice of orbitals, shaking lowered two surface energies, by 12 and 23%.", "The slab is bare and stoichiometric. A learned potential (PET-OMat) chose its cut and starting positions, from which r²SCAN relaxed it, with its middle held. A reconstruction may have been missed.", "The remaining notes are on the crystal's structure and ground state.", "r²SCAN can choose the wrong magnetic order, or give one to a crystal that really has none."], "caution": "Some of these results are doubtful; see the notes after them.", "structure": {"cell": {"a": 4.978, "c": 13.664}, "sites": [["Zn", "3a", 0, 0, 0], ["Rh", "3b", 0, 0, 0.5], ["F", "18f", 0.0118, 0.3628, 0.2486]], "relaxed_in": "r²SCAN", "starting_structure": "a calculated one from the Materials Project", "slab": {"atoms": 80, "thickness_A": 22.8, "surface_cell": {"a": 4.98, "b": 8.62, "gamma": 90.0}}}, "values": {"surface_energy_J_per_m2": 0.47, "ionisation_energy_eV": 8.61, "electron_affinity_eV": 8.25, "gap_at_face_eV": 0.24, "filled_surface_states_above_valence_top_eV": 0.12, "tensile_surface_stress_averaged_over_directions_N_per_m": -1.1, "outer_atoms_move_out_from_slab_middle_A": {"Zn": -2.0}, "moment_within_spheres_of_topmost_atoms_μB": {"Rh": 0.54}, "their_moment_within_spheres_in_the_crystal_μB": {"Rh": 0.58}}, "ground_state": {"method": "r²SCAN", "program": "dft", "energy_above_hull_meV_per_atom": 0, "magnetic_order": "ferromagnetic", "kind_of_order_is_decided_in_this_method": false}, "notes_on_the_results": {"notes": ["Relaxing forms new Zn–F bonds of 2.11 Å in place of severed ones.", "It moves Zn atoms by up to 2.0 Å, so the values are of a face that has rearranged, and may no longer end as it was cut.", "A calculation of the band edges in HSE06 failed.", "Another cut of this face gives 0.62 J/m², as the mean of its two sides.", "The remaining notes are on the crystal's structure and ground state.", "The magnetic order is undecided, since the lowest states are too close to rank with confidence.", "The gap depends on the order: in r²SCAN and on the same k-points, another state, with opposed spins and no net moment, has a gap that is 0.06 eV wider.", "Without a U, the gap in r²SCAN of a compound with moments on an open d shell can be several times too narrow.", "The ground state leaves out spin–orbit coupling, which is strong on Rh, and can change or remove the moments, and with them the order and any gap."]}, "run_times": {"this_property": ["The learned potential PET-OMat, first guess at the structure, which DFT may not use (8 atoms): 10 s on 4 vCPUs (Intel Xeon).", "The learned potential PET-OMat, screening and relaxations of candidate slabs, 3 runs (at most 96 atoms): from 91 s (1 face) to 8.9 min (14 faces) on 16 vCPUs, summing to 13 min.", "r²SCAN relaxation in a fixed cell, 14 runs (spin-polarised, cell with vacuum): from 24 s (24 atoms, 25 k-points, 7 steps) to 6.3 min (80 atoms, 40 k-points, 5 steps) on 16 vCPUs, summing to 32 min.", "r²SCAN single point, 22 runs (spin-polarised): from 13 s (24 atoms, 25 k-points, cell with vacuum) to 11 min (80 atoms, 77 k-points, cell with vacuum) on 16 vCPUs (AMD EPYC), summing to 66 min.", "r²SCAN single point, 2 runs (8 atoms, spin-polarised): 18 s (288 k-points) and 21 s (324 k-points) on 4 vCPUs (AMD EPYC).", "r²SCAN single point with band energies, 3 runs (spin-polarised, cell with vacuum): from 3.7 min (40 atoms, 121 k-points, bands at 38 k-points) to 10 min (80 atoms, 77 k-points, bands at 29 k-points) on 16 vCPUs, summing to 24 min.", "r²SCAN single point with band energies, 2 runs (8 atoms, bands at 1 k-point, spin-polarised): 8 s (81 k-points) and 10 s (6×6×6 k-mesh) on 4 vCPUs (AMD EPYC).", "HSE06 single point with band energies (8 atoms, 81 k-points, bands at 2 k-points, spin-polarised): 33 s on 16 vCPUs (AMD EPYC).", "HSE06 single point, 3 runs (spin-polarised, cell with vacuum): from 37 min (24 atoms, 20 k-points) to 3.2 h (48 atoms, 12 k-points) on 16 vCPUs (AMD EPYC), summing to 5.3 h.", "HSE06 single point, unfinished (48 atoms, 15 k-points, spin-polarised, cell with vacuum): 5.6 h on 16 vCPUs (AMD EPYC).", "Together these used 211 vCPU-hours.", "These runs were for 5 cuts of its faces together."]}}